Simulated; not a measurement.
{"formula": "Ca4InN", "space_group": "Cmcm", "property": "Bader charges", "method": {"name": "r²SCAN+rVV10, with Bader's analysis of the density", "program": "our DFT code", "known_error": "In our tests on over 100 crystals, our DFT code's and VASP's mean charges of an element differed by 0.01 e in the median, and by about 0.3 e at most, in perchlorates, where our DFT code's match a calculation with all the electrons."}, "notes": ["Sites are numbered by element in the order of the structure's list, and are given only where an element's atoms differ by 0.05 e or more.", "A Bader charge is not an oxidation state: in a salt it's usually smaller, and in an alloy it also counts how the atoms share the space.", "Our own script averages the atoms' charges, and gives any maximum of the density on a bond between two like atoms of a non-metal or metalloid to those atoms.", "Electrons between the atoms, as in an electride, count as an atom's unless the density has a maximum there.", "The remaining notes are on the crystal's structure and ground state.", "r²SCAN+rVV10 can give a metal moments that are too large, or that the real one lacks, and can choose the wrong order."], "caution": "The crystal's structure or ground state is in some doubt; see the notes after the results.", "values": {"mean_charges_e": {"Ca": 1.27, "In": -2.96, "N": -2.1}, "charges_of_unlike_sites_e": {"Ca1": 1.33, "Ca2": 1.32, "Ca3": 1.21}, "mean_basin_volumes_Å3": {"Ca": 17.0, "In": 68.6, "N": 21.2}}, "structure": {"cell": {"a": 5.056, "b": 17.8, "c": 7.012}, "sites": [["Ca", "4a", 0, 0, 0], ["Ca", "4c", 0, 0.4146, 0.25], ["Ca", "8f", 0, 0.1826, 0.5111], ["In", "4c", 0, 0.6186, 0.25], ["N", "4c", 0, 0.9061, 0.25]], "relaxed_in": "r²SCAN+rVV10", "starting_structure": "a calculated one from the Alexandria database"}, "ground_state": {"method": "r²SCAN+rVV10", "program": "our DFT code", "energy_above_hull_meV_per_atom": 13, "magnetic_order": "ferromagnetic", "kind_of_order_is_decided_in_this_method": false}, "notes_on_the_results": {"notes": ["The remaining notes are on the crystal's structure and ground state.", "The magnetic order is undecided, since no order with opposed spins was tried."]}, "run_times": {"this_property": ["Our DFT code, r²SCAN+rVV10 single point with Bader charges (12 atoms, 320 k-points, spin-polarised): 4.4 min on 16 vCPUs (AMD EPYC)."]}}